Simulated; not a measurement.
{"formula": "CaSnO3", "space_group": "Pnma", "property": "relaxed structure and ground state", "method": {"name": "HSEsol", "program": "dft", "in_general": "The crystal is relaxed with density functional theory in a plane-wave PAW code, using HSEsol, a hybrid of PBEsol with a quarter of exact exchange at short range, with spin. DFT starts from a learned potential's guess (PET-MAD or PET-OMat) where that lies near the starting structure, and from the starting structure too where the guess goes far. A few collinear magnetic orders are tried wherever a moment survives, and the relaxation keeps the starting symmetry unless such an order lowers it. All this is at 0 K, for perfectly ordered crystals, without zero-point energy, spin–orbit coupling, a Hubbard U or long-range dispersion forces. Here r²SCAN relaxes each crystal first and searches its magnetic orders. HSEsol then relaxes it again on a coarser k-mesh, and its energy is corrected to the usual mesh by the change that r²SCAN shows between the two. In HSE06, where we tested it, that leaves an error of about 2 meV per atom in an insulator, and up to 20 in a metal. Where both functionals give a crystal no moments and a gap of over 0.15 eV, and r²SCAN shows that the coarser mesh displaces its structure, that is corrected in the same way.", "caveats": ["HSEsol keeps HSE06's screening length, which HSE06's authors chose partly by its agreement with 13 solids' measured band gaps, and this crystal may have been among them."]}, "values": {"volume_Å3_per_atom": 12.04, "density_g_per_cm3": 5.7, "formation_energy_eV_per_atom": -2.405, "band_gap_eV": 4.4, "least_direct_gap_eV": 4.5, "magnetic_order": "none"}, "structure": {"cell": {"a": 5.634, "b": 7.823, "c": 5.466}, "sites": [["Ca", "4c", 0.0534, 0.25, 0.4856], ["Sn", "4a", 0, 0, 0], ["O", "4c", 0.4611, 0.25, 0.6035], ["O", "8d", 0.2015, 0.5543, 0.6982]], "relaxed_in": "HSEsol", "starting_structure": "a measured one from the Crystallography Open Database", "before_relaxation": {"space_group": "Pnma", "cell": {"a": 5.681, "b": 7.906, "c": 5.532}, "sites": [["Ca", "4c", 0.0509, 0.25, 0.4869], ["Sn", "4a", 0, 0, 0], ["O", "4c", 0.4615, 0.25, 0.5994], ["O", "8d", 0.2019, 0.5514, 0.6992]]}}, "measured": ["Measured at an unlisted temperature: a = 5.681 Å, b = 7.906 Å and c = 5.532 Å (Vegas et al., Acta Crystallographica B, 1986; COD 9015404). The relaxed volume is 3.0% smaller. In the measured cell, the relaxed fractional coordinates put every atom within 0.03 Å of its measured place."], "notes_on_the_results": {"notes": ["Relaxed CaSnO₃: space group Pnma, 20 atoms in the primitive cell, 12.04 Å³ per atom, 5.70 g/cm³", "Neighbours: Ca has 8 O at 2.31 to 2.78 Å [1 more O at 3.26 Å]. Sn has 6 O (2 at 2.04 and 4 at 2.05 Å) [SnO₆ octahedron]. O1 has 2 Sn at 2.05 Å (146° apart) and 2 Ca at 2.31 and 2.39 Å. O2 has 2 Sn at 2.04 and 2.05 Å (147° apart) and 3 Ca (1 at 2.33, 1 at 2.59 and 1 at 2.78 Å). The shortest Ca–Sn distance is 3.19 Å, Ca–Ca 3.82 Å and Sn–Sn 3.91 Å.", "Formation energy: −2.405 eV per atom, from fcc Ca (space group Fm-3m), grey Sn (space group Fd-3m) and O₂ molecules.", "Magnetism: no moments.", "r²SCAN had relaxed the crystal to 12.37 Å³ per atom.", "Band gap (HSEsol): 4.40 eV, indirect, from the zone-boundary point k = (0.5, 0, 0.5) to Γ. The least direct gap is 4.50 eV, at Γ. On this structure r²SCAN's gap is 3.53 eV, and its least direct gap is 3.65 eV. Here k is in the reciprocal axes of the conventional cell."]}, "run_times": {"this_calculation": ["r²SCAN single point, 4 runs (20 atoms): from 10 s (36 k-points, spin-polarised) to 52 s (150 k-points) on 4 vCPUs, summing to 1.8 min.", "r²SCAN relaxation (20 atoms, 36 k-points, 5 steps): 17 s on 4 vCPUs (Intel Xeon).", "HSEsol relaxation (20 atoms, 18 k-points, 5 steps): 1.9 min on 16 vCPUs (Intel Xeon).", "r²SCAN single point with band energies (20 atoms, 36 k-points, bands at 71 k-points): 12 s on 16 vCPUs (Intel Xeon).", "r²SCAN single point with band energies (20 atoms, 36 k-points, bands at 8 k-points): 13 s on 4 vCPUs (Intel Xeon).", "HSEsol single point with band energies (20 atoms, 24 k-points, bands at 3 k-points): 96 s on 16 vCPUs (Intel Xeon).", "Together these used 68 vCPU-minutes."]}}